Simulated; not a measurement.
{"formula": "GeIrS3", "space_group": "P2_1/m", "property": "surface energy and work function", "of": {"face": "(0 0 1)", "termination": "S, with S at 0.09 Å and Ge at 1.10 Å beneath it as cut"}, "method": {"name": "r²SCAN+rVV10 on a slab", "program": "dft", "known_error": "In our r²SCAN tests, work functions were 0.2 eV too low on average and up to 0.7 (37 faces of 16 crystals), and five elements' mean surface energies within 21% of measurement; compounds' are untested."}, "notes": ["The surface stress is rough: in our test on one face of a metal, it went from 0.8 to 1.9 N/m with the mesh and the thickness.", "Layers, chains or molecules can stay where the learned potential left them, with forces under the limit, so the outer atoms' moves are unsure.", "The cut breaks no bond between nearest neighbours.", "The slab is bare and stoichiometric. A learned potential (PET-OMat) chose its cut and starting positions, from which r²SCAN+rVV10 relaxed it. A reconstruction may have been missed, and no other thickness was tried.", "The values leave out spin–orbit coupling."], "values": {"surface_energy_J_per_m2": 0.18, "cleavage_energy_meV_per_A2": 22.0, "work_function_eV": 5.67, "tensile_surface_stress_averaged_over_directions_N_per_m": 0.1, "outer_atoms_move_out_from_slab_middle_A": {"S": 0.02}}, "structure": {"cell": {"a": 6.128, "b": 3.544, "c": 8.623, "beta": 91.56}, "sites": [["Ge", "2e", 0.0825, 0.25, 0.201], ["Ir", "2e", 0.4199, 0.25, 0.8254], ["S", "2e", 0.0936, 0.25, 0.6714], ["S", "2e", 0.4273, 0.25, 0.3185], ["S", "2e", 0.7099, 0.25, 0.0165]], "relaxed_in": "r²SCAN+rVV10", "starting_structure": "a calculated one from the Alexandria database", "slab": {"atoms": 20, "thickness_A": 17.2, "surface_cell": {"a": 3.54, "b": 6.13, "gamma": 90.0}}}, "ground_state": {"method": "r²SCAN+rVV10", "program": "dft", "energy_above_hull_meV_per_atom": 107, "magnetic_order": "none"}, "run_times": {"this_property": ["The learned potential PET-OMat, first guess at the structure, which DFT may not use (10 atoms): 9 s on 4 vCPUs (AMD EPYC).", "The learned potential PET-OMat, screening and relaxations of candidate slabs (at most 112 atoms, 14 faces): 3.0 min on 16 vCPUs (AMD EPYC).", "r²SCAN+rVV10 relaxation in a fixed cell (20 atoms, 66 k-points, cell with vacuum, 5 steps): 15 s on 16 vCPUs (AMD EPYC).", "r²SCAN+rVV10 single point, 2 runs: 25 s (10 atoms, 1,152 k-points) and 35 s (20 atoms, 144 k-points, cell with vacuum) on 16 vCPUs (Intel Xeon).", "Together these used 69 vCPU-minutes."]}}